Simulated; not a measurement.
{"formula": "La2Sb2TeS", "space_group": "P4mm", "property": "Mössbauer parameters", "of": {"nucleus": "121Sb"}, "method": {"name": "r²SCAN+rVV10", "program": "dft", "known_error": "These runs use's own PAW data, which differ from the ground state's."}, "notes": ["The parameters are for atoms at rest. Velocities are for the γ ray of 37.13 keV. The coupling is eQVzz, for the ground level's tabulated quadrupole moment Q of −543 mb (Stone, IAEA, INDC(NDS)-0833, 2021).", "Spin–orbit coupling is left out, which can move the gradients at and beside Sb and Te. In our tests it moved some heavy elements' by next to nothing, and Bi's in Bi₂Se₃ by over half."], "values": {"sites": {"Sb": {"isomer_shift_mm_per_s": -1.07, "quadrupole_coupling_mm_per_s": 20.63, "Vzz_1e21_V_per_m2": -47.1, "asymmetry": 0.01, "Vzz_axis": "along c"}}}, "structure": {"cell": {"a": 4.283, "c": 9.443}, "sites": [["La", "1a", 0, 0, 0], ["La", "1b", 0.5, 0.5, 0.4205], ["Sb", "2c", 0.5, 0, 0.7092], ["Te", "1a", 0, 0, 0.3344], ["S", "1b", 0.5, 0.5, 0.0747]], "relaxed_in": "r²SCAN+rVV10", "starting_structure": "a calculated one from the Open Quantum Materials Database"}, "ground_state": {"method": "r²SCAN+rVV10", "program": "dft", "energy_above_hull_meV_per_atom": null, "magnetic_order": "none"}, "notes_on_the_results": {"notes": ["By Löwdin's projections in the DFT code, Sb's valence shell holds 1.66 s and 3.39 p electrons, of which the p orbital along the axis of Vzz holds 1.43 electrons, and the two across it 0.98 each on average. These counts move charge from anions to cations, so they compare only between sites with like neighbours, and to about 0.03 electron. In our tests such counts followed large changes of a gradient, but not always those of about 10%. In a few test crystals an s electron was worth about −19 mm/s of shift, and a p electron +1.", "The isomer shift is against InSb, from the density at the nucleus by a straight line that is fitted to the measured shifts of 16 sites. How well it ranks similar crystals hasn't been tested.", "The remaining notes are on the crystal's structure and ground state.", "We don't give the energy above the hull, which is in doubt."]}, "run_times": {"this_property": ["r²SCAN+rVV10 single point with electric field gradients (6 atoms, 2,352 k-points): 90 s on 4 vCPUs (Intel Xeon).", "r²SCAN+rVV10 single point with electric field gradients on a coarser k-mesh as a check (6 atoms, 1,152 k-points): 33 s on 4 vCPUs (Intel Xeon).", "r²SCAN+rVV10 single point (6 atoms, 216 k-points): 23 s on 4 vCPUs (AMD EPYC).", "Together these used 9.7 vCPU-minutes."]}}